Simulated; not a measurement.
{"reaction": "HfCl3 → HfCl2 + Cl", "what": "Loss of Cl from hafnium trichloride as a radical, in the gas", "about": "Each species is calculated as one uncharged molecule in vacuum, in its lowest form found, whatever its form in a real solid, liquid or vapour. Molecules are chosen to fill series, and some have never been made.", "series": ["Loss of Cl from MCl3 as a radical, in the gas", "Loss of X from HfX3 as a radical, in the gas", "Loss of Cl from HfClₙ as a radical, in the gas"], "method": {"program": "The DFT code, in Gaussian basis sets, with all electrons and scalar relativity (X2C).", "structures": "Shapes, conformers and spins were searched with the learned potential OrbMol-v2. The lowest few of each spin were then relaxed in PBE0-D3(BJ), which also gave the harmonic vibrations. That used x2c-TZVPPall on C and H, and the energies' basis on other atoms.", "energies": "Single points on those structures, each with a search for lower electronic states, in x2c-TZVPPall (quadruple zeta from K on) with added diffuse functions, and with no counterpoise correction. Open shells are unrestricted, and so is a singlet where that lowers it. Each species has the spin that is lowest in ωB97M-V, which is the main method. ωB97M(2) is a double hybrid. Its second-order term can fail badly for a partly filled d shell, above all in the first row.", "CCSD(T)": "On restricted Hartree–Fock orbitals, in x2c-TZVPPall, plus MP2's change on going to x2c-QZVPPall with added diffuse functions. Hf to Hg instead have cc-pwCVTZ-PP and cc-pwCVQZ-PP, with core potentials. The valence is correlated, with any shells just under it, and the rest is frozen. It isn't extrapolated to a complete basis.", "thermal_terms": "An ideal gas at 1 bar, of rigid rotors with PBE0-D3(BJ)'s unscaled harmonic vibrations. The entropy of modes under about 100 cm⁻¹ is damped by Grimme's formula. Only one conformer counts, so entropies and free energies of floppy molecules are rough. All the methods share these terms, and the spin–orbit shift.", "charges_and_bond_orders": "Intrinsic charges and spin populations come from the DFT code's own form of intrinsic atomic orbitals, and bond orders are Wiberg–Mayer indices in similar orbitals.", "spin_orbit_coupling": "Its shift is that of self-consistent two-component PBE0, in a triple-zeta basis with spin–orbit core potentials on heavy atoms. A light degenerate radical has its first-order lowering instead, and a free F, Cl or Br atom has its hydride's shift plus that lowering (an atom's from the DFT code's built-in PBE atom)."}, "check_against_measurements": "This reaction counts as unchecked, as the check had too few cases like it. On 30 measured transition metals' bond enthalpies (nearly all to F, Cl or methyl, and none of them to Zr or Hf), ωB97M-V is off by a mean of 18 kJ/mol (4.8%), and passes the marks that were set beforehand.", "check_of_the_search": "Of 139 random reactions that were searched again, with 2.5 times the effort and other random starts, 0 of 263 species and 2 of 32 saddles came out over 4 kJ/mol lower. The largest fall in a barrier was 41 kJ/mol (13%). The reaction enthalpies moved by a mean of 0.1 kJ/mol (0.04%). That leaves out 1 whose repeat hadn't ended.", "doubts": ["Some of these results are doubtful; see the notes after them."], "products_less_reactants": {"enthalpy_at_298_K_kJ_per_mol": {"ωB97M-V": 490.7, "PBE0-D3(BJ)": 507.9, "r²SCAN-D4": 524.2, "ωB97M(2)": 498.9, "CCSD(T)": 487.8}, "agreement": "The 5 values agree on its sign. They span 36 kJ/mol, or 7% of ωB97M-V's.", "its_parts_kJ_per_mol": {"ωB97M-V electronic energy": 502.9, "spin–orbit shift": -10.2, "PBE0-D3(BJ) zero-point energy": -3.6, "heating to 298 K": 1.6}, "PBE0-D3(BJ)_entropy_at_298_K_J_per_mol_K": 123, "ωB97M-V_Gibbs_energy_at_1_bar_kJ_per_mol": {"298 K": 454, "500 K": 428, "700 K": 402}, "D3(BJ)_dispersion's_part_of_PBE0's_value_kJ_per_mol": 4.5}, "the_broken_bond_in_PBE0-D3(BJ)": {"ligand": "Cl", "distances_Å": {"Hf–Cl": 2.307}, "bond_order": 1.06, "relaxed_force_constant_N_per_m": 251, "ligand's_intrinsic_charge_e": -0.33, "ligand's_Bader_charge_e": -0.65, "electronic_energy_to_part_the_unrelaxed_fragments_kJ_per_mol": 531, "their_relaxation_afterwards_kJ_per_mol": {"the rest": -13, "the ligand": 0}}, "ceilings_on_the_rate": {"method": "A rough ceiling, as no path was searched: the equilibrium constant, times the rate at which the two products would rejoin if every collision of hard spheres 5 Å across did so, and at most kT/h. A barrier to rejoining, a change of spin or the need to line up makes the real rate lower, perhaps by powers of ten. It's the forward rate alone, in the high-pressure limit, so a small molecule at a reactor's pressure can be far slower, and a surface far faster. The rates aren't checked against measurements, and an error of 10 kJ/mol changes one 8-fold at 300 °C. The methods share their entropies, whose error can be tenfold too, and isn't in the spread.", "200 °C": {"log10_of_the_rate_per_s": {"ωB97M-V": -37.8, "PBE0-D3(BJ)": -39.7, "r²SCAN-D4": -41.5, "ωB97M(2)": -38.7, "CCSD(T)": -37.5}, "spread_across_methods_in_powers_of_ten": 4.0, "in_ωB97M-V": {"set_by": "the products' parting", "ΔH_kJ_per_mol": 491, "log10_of_the_prefactor_of_exp(−ΔH/RT)_per_s": 16.4}}, "300 °C": {"log10_of_the_rate_per_s": {"ωB97M-V": -28.3, "PBE0-D3(BJ)": -29.9, "r²SCAN-D4": -31.4, "ωB97M(2)": -29.1, "CCSD(T)": -28.1}, "spread_across_methods_in_powers_of_ten": 3.3, "in_ωB97M-V": {"set_by": "the products' parting", "ΔH_kJ_per_mol": 490, "log10_of_the_prefactor_of_exp(−ΔH/RT)_per_s": 16.4}}, "400 °C": {"log10_of_the_rate_per_s": {"ωB97M-V": -21.7, "PBE0-D3(BJ)": -23.0, "r²SCAN-D4": -24.3, "ωB97M(2)": -22.3, "CCSD(T)": -21.5}, "spread_across_methods_in_powers_of_ten": 2.8, "in_ωB97M-V": {"set_by": "the products' parting", "ΔH_kJ_per_mol": 490, "log10_of_the_prefactor_of_exp(−ΔH/RT)_per_s": 16.3}}}, "species": [{"species": "HfCl3", "name": "hafnium trichloride", "formula": "Cl3Hf", "spin": "doublet", "⟨S²⟩_in_ωB97M-V": 0.751, "starts_relaxed": {"by the learned potential": 16, "by DFT, until clearly higher": 5}, "in_PBE0-D3(BJ)": {"bonds_to_the_centre": [{"ligand": "Cl", "count": 3, "distances_Å": {"Hf–Cl": 2.307}, "bond_order": 1.06, "relaxed_force_constant_N_per_m": 251, "ligand's_intrinsic_charge_e": -0.33}], "angles_degrees": {"Cl–Hf–Cl": [120]}, "centre's_charge_e": {"intrinsic": 1.0, "Bader": 1.93}, "centre's_intrinsic_spin_population": 1.05, "dipole_moment_D": 0.0, "highest_filled_level_eV": -6.13, "orbital_gap_eV": 3.63, "zero_point_energy_kJ_per_mol": 8.3, "entropy_at_298_K_J_per_mol_K": 347, "strongest_harmonic_infrared_bands_[cm⁻¹,km/mol]": [[393, 173]], "atoms_Å": "Hf 0.000 0.000 0.000; Cl 0.525 -2.243 0.124; Cl -2.089 0.659 -0.722; Cl 1.567 1.585 0.594"}}, {"species": "HfCl2", "name": "hafnium dichloride", "formula": "Cl2Hf", "spin": "singlet", "⟨S²⟩_in_ωB97M-V": 0.193, "spins_tried": ["singlet", "triplet"], "electronic_energies_of_other_low_spins_over_this_one_kJ_per_mol": {"triplet": {"ωB97M-V": 50.7, "PBE0-D3(BJ)": 24.9, "r²SCAN-D4": 16.6, "ωB97M(2)": 39.9}}, "starts_relaxed": {"by the learned potential": 18, "by DFT, until clearly higher": 6}, "in_PBE0-D3(BJ)": {"bonds_to_the_centre": [{"ligand": "Cl", "count": 2, "distances_Å": {"Hf–Cl": 2.312}, "bond_order": 1.02, "relaxed_force_constant_N_per_m": 233, "ligand's_intrinsic_charge_e": -0.36}], "angles_degrees": {"Cl–Hf–Cl": [158]}, "centre's_charge_e": {"intrinsic": 0.71, "Bader": 1.37}, "centre's_intrinsic_spin_population": 0.0, "dipole_moment_D": 0.54, "highest_filled_level_eV": -6.11, "orbital_gap_eV": 3.48, "zero_point_energy_kJ_per_mol": 4.6, "entropy_at_298_K_J_per_mol_K": 305, "strongest_harmonic_infrared_bands_[cm⁻¹,km/mol]": [[364, 3], [380, 119]], "atoms_Å": "Hf 0.000 0.000 0.000; Cl 2.261 -0.044 0.481; Cl -1.941 0.525 -1.141"}}, {"species": "Cl", "name": "chlorine atom", "formula": "Cl", "smiles": "[Cl]", "spin": "doublet", "⟨S²⟩_in_ωB97M-V": 0.752}], "notes_on_the_results": {"doubts": ["In ωB97M-V, HfCl2 is a mixture of spins (⟨S²⟩ is 0.19, against 0.00 for a pure singlet), and its energy isn't corrected for that."]}, "run_times": ["search over shapes, conformers and spins, with the learned potential OrbMol-v2, 2 runs (3 to 4 atoms): 11 to 13 s each on 4 vCPUs (AMD EPYC).", "PBE0-D3(BJ) relaxations and vibrations, in the DFT code, 3 runs (1 to 4 atoms): 5 to 1,477 s each on 4 vCPUs (AMD EPYC, Intel Xeon).", "single points in four functionals, with PBE0's charges and bond orders, in the DFT code, 4 runs (1 to 4 atoms): 7 to 244 s each on 4 vCPUs (AMD EPYC, Intel Xeon).", "PBE0 single points without and with spin–orbit coupling, in the DFT code, 3 runs (2 to 4 atoms): 3 to 67 s each on 4 vCPUs (AMD EPYC).", "CCSD(T) in a triple-zeta basis, and MP2 in a quadruple-zeta one, in the DFT code, 2 runs (3 to 4 atoms): 29 to 118 s each on 8 vCPUs (AMD EPYC).", "CCSD(T) in a triple-zeta basis, and MP2 in a quadruple-zeta one, in the DFT code (1 atoms): 4 s on 4 vCPUs (AMD EPYC).", "PBE0-D3(BJ) single points of the two unrelaxed fragments, in the DFT code (3 atoms): 58 s on 4 vCPUs (AMD EPYC)."]}